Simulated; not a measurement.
{"case": "C in place of As at the interface of AlAs on GaAs(001)", "method": "The results below are calculated by density functional theory, and not measured. Each follows the name of its functional. The learned potential PET-MAD relaxed 71 starting structures. From its lowest and displacements of the best, r²SCAN in our DFT code (PAW, 500 eV, Gaussian smearing of 0.1 eV) relaxed 17 to 0.02 eV/Å on a shifted 3×3 k-mesh, and gave the listed sites' values on 7×7. The cell keeps the clean superlattice's size. HSE06, also in our DFT code, ran on the whole cell at r²SCAN's structures. Its value is its difference from r²SCAN on 2×2, added to r²SCAN's. Taking that on 2×2 with another shift instead moves the energies and shifts that are given by up to 0.01 eV. Band edges are the bulk crystal's in the same functional, placed in the cell by the potential at its atoms. For the lower density, only each region's lowest site, and any undistorted rival of a distorted one, were relaxed again by r²SCAN in a wider cell, with spin where they had it and values on 4×4. The meshes leave a change of under about 0.03 eV between the densities unresolved. A site has spin only where a moment is given. Nothing has spin–orbit coupling.", "check_against_measurements": "Eight partition energies, of B, P and As between Si or Ge and SiGe and of Be and Zn at junctions on GaAs and InP, were compared with values worked out from measured concentrations, after scaling to the measured alloy where that differed. r²SCAN had the preferred side right in all eight and missed them by 0.05 eV (root mean square), and HSE06 by 0.07 eV, against 0.12 eV for guessing no preference. Arsenic was tested only against Ge, and the values on Si are means over two ordered alloys, of which that with 25% Ge gave P no preference. No measurement tested the segregation energies to the interface itself, the shifts, the offsets, any interstitial, any other dopant or host, or any other sort of junction.", "numerical_checks": "In 13 cases at such junctions, r²SCAN single points in VASP came within 0.02 eV of our DFT code's for one segregation energy each and any shift, and a finer k-mesh moved those by up to 0.02 eV. A longer search found no lower site for that energy. In eight more, with Li, Na, Cu, Br, Tl, Pb, Sc and Cd, r²SCAN in VASP came within 0.03 eV.", "limits": "This is one ordered interface at 0 K, with one dopant atom in each cell. It has no steps, dislocations, vacancies, clusters or second phases, which can dominate a real sample, and nothing tests whether so much of the dopant would dissolve.", "interface": "Calculated figures here are r²SCAN's, unless another method is named. The cell is a coherent (001) superlattice of 28 Å of GaAs and 28 Å of AlAs, in the zinc-blende structure, at r²SCAN's lattice constant of GaAs (a = 5.667 Å). The AlAs is compressed by 0.2% in the plane. The two crystals share a plane of As at each interface, which is counted with the crystal below it. The atoms and the period were relaxed in r²SCAN from the ideal lattice's sites. No intermixed or stepped interface was tried, and there are no dislocations.", "definitions": "The segregation energy is that of the cell with C on the lowest site found at the interface, less that with it on the lowest found in one side's interior, both in place of As. It is negative where the dopant prefers the interface, which reaches from about 3.6 Å under the boundary to 3.6 Å over it. The boundary is the height at which GaAs, below, meets AlAs. The energies in sites count from that lowest site at the interface. Every cell is neutral and has one dopant, so in an interior too the dopants form a sheet. Its carriers can pass to the other side, 1 to 2 nm away, so that reference isn't a bulk crystal's at a set Fermi level. The shift is the rise that the dopant gives to the bands of AlAs against those of GaAs, from the electrostatic potential at each side's deep atoms, followed along its slope to the boundary. Only one of the cell's two interfaces is doped. An offset is the edge of AlAs less that of GaAs. It wasn't tried in place of Ga or Al or as an interstitial, where it may lie lower.", "dopant_density_in_1e14_per_cm2": 1.56, "segregation_energy_eV": {"from the interior of GaAs": {"r2SCAN": -0.47, "HSE06": -0.46}, "from the interior of AlAs": {"r2SCAN": -0.14, "HSE06": -0.14}}, "band_offset_shift_eV": {"r2SCAN": null, "HSE06": null}, "lowest_site_at_the_interface": {"relaxed_in": "r2SCAN", "place": "the second atomic layer of AlAs", "sort": "in place of As", "height_over_the_boundary_A": 2.8, "neighbours": "4 Al at 2.02 to 2.03 Å", "replaces_atom": 85}, "partition_energy_eV": {"inside AlAs less inside GaAs": {"r2SCAN": -0.33, "HSE06": -0.32}}, "band_offsets_eV": {"r2SCAN": {"clean": {"valence": -0.5, "conduction": 0.34}}, "HSE06": {"clean": {"valence": -0.5, "conduction": 0.22}}}, "at_a_lower_density_in_r2SCAN": {"dopant_density_in_1e14_per_cm2": 0.78, "segregation_energy_eV": {"from the interior of GaAs": -0.53, "from the interior of AlAs": -0.15}, "band_offset_shift_eV": null, "neighbours_at_the_interface": "4 Al at 2.01 to 2.02 Å"}, "sites": [{"relaxed_in": "r2SCAN", "place": "the interior of GaAs", "sort": "in place of As", "height_over_the_boundary_A": -14.2, "neighbours": "4 Ga at 2.05 Å", "replaces_atom": 37, "counts_as_the_interface": false, "energy_eV": {"r2SCAN": 0.47, "HSE06": 0.46}}, {"relaxed_in": "r2SCAN", "place": "the seventh atomic layer of GaAs", "sort": "in place of As", "height_over_the_boundary_A": -8.5, "neighbours": "4 Ga at 2.05 Å", "replaces_atom": 53, "counts_as_the_interface": false, "energy_eV": {"r2SCAN": 0.49}}, {"relaxed_in": "r2SCAN", "place": "the third atomic layer of GaAs", "sort": "in place of As", "height_over_the_boundary_A": -2.8, "neighbours": "4 Ga at 2.05 to 2.06 Å", "replaces_atom": 69, "counts_as_the_interface": true, "energy_eV": {"r2SCAN": 0.56}, "band_offset_shift_eV": {"r2SCAN": null}}, {"relaxed_in": "r2SCAN", "place": "the first atomic layer of GaAs", "sort": "in place of As", "height_over_the_boundary_A": 0.0, "neighbours": "2 Al at 2.03 Å and 2 Ga at 2.05 Å", "replaces_atom": 77, "counts_as_the_interface": true, "energy_eV": {"r2SCAN": 0.27}, "band_offset_shift_eV": {"r2SCAN": null}}, {"relaxed_in": "r2SCAN", "place": "the second atomic layer of AlAs", "sort": "in place of As", "height_over_the_boundary_A": 2.8, "neighbours": "4 Al at 2.02 to 2.03 Å", "replaces_atom": 85, "counts_as_the_interface": true, "energy_eV": {"r2SCAN": 0.0, "HSE06": 0.0}, "band_offset_shift_eV": {"r2SCAN": null, "HSE06": null}}, {"relaxed_in": "r2SCAN", "place": "the interior of AlAs", "sort": "in place of As", "height_over_the_boundary_A": 14.2, "neighbours": "4 Al at 2.02 to 2.03 Å", "replaces_atom": 117, "counts_as_the_interface": false, "energy_eV": {"r2SCAN": 0.14, "HSE06": 0.14}}], "change_in_an_electrons_potential_energy": {"about": "In r²SCAN, with the dopant on that lowest site: the median over the other atoms in slices of 4 Å, against the deep atoms of GaAs.", "height_over_the_boundary_A": [-25, -22, -18, -14, -10, -6, -2, 1, 6, 10, 14, 18, 22, 26, 28], "eV": [0.05, 0.02, 0.0, -0.01, 0.01, 0.07, 0.24, 0.54, 0.58, 0.4, 0.32, 0.24, 0.18, 0.13, 0.08]}, "why_null": ["For r²SCAN's shift, HSE06's shift, the lower density's shift and a shift in sites: the doped cell has a partly filled band or bent bands, so that the shift depends on where it's read."], "structures": {"about": "Cartesian positions in Å, both relaxed in r²SCAN. The doped one has the lowest site at the interface, and began from PET-MAD's relaxed structure. Atoms count from 1.", "cell": [[8.0147, 0.0, 0.0], [0.0, 8.0147, 0.0], [0.0, 0.0, 56.7718]], "boundary_z": 27.62, "clean": ["Ga -0.001 -0.002 0.704", "Ga -0.001 4.006 0.704", "Ga 4.006 -0.002 0.704", "Ga 4.007 4.006 0.704", "As 2.003 -0.002 2.121", "As 2.003 4.005 2.121", "As 6.010 -0.002 2.120", "As 6.010 4.005 2.121", "Ga 2.002 2.001 3.537", "Ga 2.002 6.009 3.536", "Ga 6.009 2.002 3.537", "Ga 6.010 6.009 3.536", "As -0.002 2.002 4.952", "As -0.002 6.009 4.953", "As 4.005 2.003 4.953", "As 4.006 6.010 4.952", "Ga -0.002 -0.002 6.369", "Ga -0.003 4.005 6.369", "Ga 4.004 -0.001 6.369", "Ga 4.004 4.007 6.369", "As 2.001 0.000 7.786", "As 2.001 4.007 7.786", "As 6.008 0.000 7.785", "As 6.008 4.008 7.785", "Ga 1.999 2.004 9.203", "Ga 2.000 6.011 9.202", "Ga 6.006 2.004 9.202", "Ga 6.007 6.011 9.202", "As -0.005 2.006 10.618", "As -0.004 6.013 10.618", "As 4.003 2.006 10.619", "As 4.004 6.014 10.618", "Ga -0.006 0.002 12.034", "Ga -0.006 4.010 12.035", "Ga 4.001 0.003 12.035", "Ga 4.001 4.011 12.035", "As 1.997 0.006 13.452", "As 1.998 4.013 13.452", "As 6.005 0.006 13.451", "As 6.005 4.013 13.451", "Ga 1.996 2.009 14.869", "Ga 1.997 6.017 14.868", "Ga 6.003 2.010 14.867", "Ga 6.005 6.017 14.868", "As -0.009 2.012 16.284", "As -0.007 6.018 16.284", "As 4.000 2.010 16.284", "As 4.001 6.019 16.284", "Ga -0.007 0.007 17.700", "Ga -0.007 4.015 17.701", "Ga 4.000 0.007 17.702", "Ga 4.000 4.014 17.700", "As 1.996 0.008 19.118", "As 1.997 4.015 19.118", "As 6.005 0.008 19.117", "As 6.003 4.016 19.117", "Ga 1.999 2.011 20.534", "Ga 1.999 6.019 20.534", "Ga 6.005 2.012 20.533", "Ga 6.006 6.020 20.534", "As -0.005 2.010 21.950", "As -0.005 6.018 21.950", "As 4.003 2.010 21.950", "As 4.003 6.017 21.951", "Ga -0.002 0.006 23.367", "Ga -0.002 4.014 23.366", "Ga 4.005 0.006 23.367", "Ga 4.005 4.013 23.367", "As 2.002 0.004 24.782", "As 2.001 4.011 24.782", "As 6.009 0.003 24.782", "As 6.009 4.012 24.782", "Ga 2.006 2.007 26.199", "Ga 2.006 6.014 26.198", "Ga 6.014 2.007 26.198", "Ga 6.013 6.014 26.199", "As 0.002 2.005 27.621", "As 0.003 6.012 27.620", "As 4.010 2.005 27.621", "As 4.009 6.013 27.621", "Al 0.005 0.001 29.037", "Al 0.005 4.009 29.037", "Al 4.012 0.001 29.038", "Al 4.012 4.008 29.037", "As 2.008 -0.002 30.459", "As 2.008 4.005 30.459", "As 6.016 -0.002 30.459", "As 6.016 4.006 30.459", "Al 2.010 2.001 31.881", "Al 2.010 6.008 31.881", "Al 6.017 2.002 31.881", "Al 6.017 6.009 31.881", "As 0.006 2.000 33.304", "As 0.006 6.007 33.303", "As 4.014 1.999 33.304", "As 4.014 6.007 33.304", "Al 0.007 -0.004 34.725", "Al 0.006 4.004 34.726", "Al 4.014 -0.004 34.726", "Al 4.013 4.003 34.726", "As 2.010 -0.005 36.148", "As 2.010 4.002 36.148", "As 6.018 -0.005 36.148", "As 6.017 4.002 36.148", "Al 2.009 1.999 37.570", "Al 2.009 6.006 37.570", "Al 6.017 1.998 37.570", "Al 6.016 6.006 37.570", "As 0.005 1.999 38.992", "As 0.005 6.006 38.992", "As 4.013 1.999 38.992", "As 4.012 6.006 38.992", "Al 0.003 -0.005 40.415", "Al 0.003 4.003 40.414", "Al 4.011 -0.005 40.414", "Al 4.011 4.002 40.414", "As 2.007 -0.004 41.837", "As 2.007 4.003 41.836", "As 6.014 -0.004 41.837", "As 6.014 4.003 41.836", "Al 2.005 1.999 43.259", "Al 2.005 6.006 43.259", "Al 6.012 2.000 43.259", "Al 6.012 6.007 43.259", "As 0.001 2.001 44.681", "As 0.001 6.008 44.681", "As 4.009 2.000 44.681", "As 4.009 6.008 44.681", "Al -0.001 -0.003 46.103", "Al -0.001 4.005 46.103", "Al 4.007 -0.003 46.103", "Al 4.007 4.004 46.103", "As 2.002 -0.001 47.525", "As 2.003 4.005 47.525", "As 6.011 -0.002 47.526", "As 6.010 4.006 47.525", "Al 2.002 2.002 48.948", "Al 2.002 6.009 48.947", "Al 6.009 2.002 48.948", "Al 6.010 6.010 48.948", "As -0.002 2.003 50.370", "As -0.001 6.010 50.370", "As 4.006 2.003 50.370", "As 4.006 6.010 50.370", "Al -0.001 -0.001 51.793", "Al -0.001 4.007 51.792", "Al 4.006 -0.001 51.792", "Al 4.006 4.007 51.792", "As 2.002 -0.001 53.215", "As 2.002 4.007 53.215", "As 6.009 -0.001 53.215", "As 6.010 4.006 53.215", "Al 2.002 2.003 54.637", "Al 2.002 6.010 54.637", "Al 6.010 2.003 54.637", "Al 6.010 6.010 54.637", "As -0.002 2.002 56.054", "As -0.001 6.009 56.054", "As 4.006 2.002 56.054", "As 4.006 6.010 56.054"], "doped": ["Ga -0.001 -0.001 0.696", "Ga -0.001 4.007 0.696", "Ga 4.007 -0.001 0.696", "Ga 4.007 4.007 0.696", "As 2.003 -0.001 2.124", "As 2.003 4.006 2.124", "As 6.010 -0.001 2.124", "As 6.010 4.006 2.124", "Ga 2.003 2.003 3.545", "Ga 2.003 6.010 3.545", "Ga 6.010 2.003 3.546", "Ga 6.010 6.010 3.546", "As -0.001 2.003 4.973", "As -0.001 6.010 4.973", "As 4.007 2.003 4.973", "As 4.007 6.010 4.973", "Ga -0.001 -0.001 6.396", "Ga -0.001 4.006 6.396", "Ga 4.006 -0.001 6.396", "Ga 4.007 4.006 6.396", "As 2.003 -0.001 7.824", "As 2.003 4.006 7.823", "As 6.010 -0.001 7.823", "As 6.010 4.006 7.823", "Ga 2.003 2.003 9.248", "Ga 2.003 6.010 9.248", "Ga 6.010 2.003 9.247", "Ga 6.010 6.010 9.247", "As -0.001 2.003 10.674", "As -0.001 6.010 10.674", "As 4.007 2.003 10.674", "As 4.007 6.010 10.674", "Ga -0.001 -0.001 12.098", "Ga -0.002 4.007 12.099", "Ga 4.007 -0.001 12.098", "Ga 4.007 4.007 12.099", "As 2.003 -0.001 13.523", "As 2.003 4.007 13.524", "As 6.010 -0.001 13.524", "As 6.010 4.007 13.527", "Ga 2.003 2.002 14.948", "Ga 2.003 6.011 14.948", "Ga 6.010 2.001 14.952", "Ga 6.010 6.012 14.952", "As 0.001 2.001 16.375", "As 0.001 6.012 16.375", "As 4.005 2.001 16.375", "As 4.005 6.012 16.375", "Ga 0.003 -0.001 17.805", "Ga 0.000 4.007 17.798", "Ga 4.002 -0.001 17.805", "Ga 4.005 4.007 17.798", "As 2.003 0.000 19.238", "As 2.003 4.007 19.223", "As 6.010 -0.001 19.221", "As 6.010 4.007 19.217", "Ga 2.002 2.012 20.662", "Ga 2.002 6.002 20.662", "Ga 6.010 2.005 20.646", "Ga 6.010 6.009 20.646", "As -0.010 2.012 22.074", "As -0.010 6.002 22.074", "As 4.015 2.012 22.074", "As 4.015 6.002 22.074", "Ga -0.003 0.000 23.491", "Ga -0.028 4.007 23.526", "Ga 4.008 0.000 23.491", "Ga 4.032 4.007 23.526", "As 2.002 0.000 24.891", "As 2.002 4.007 24.896", "As 6.010 0.000 24.904", "As 6.009 4.008 24.996", "Ga 2.002 2.008 26.324", "Ga 2.002 6.007 26.324", "Ga 6.009 1.951 26.403", "Ga 6.009 6.064 26.403", "As 0.036 1.941 27.768", "As 0.036 6.074 27.769", "As 3.968 1.942 27.769", "As 3.968 6.074 27.769", "Al 0.321 0.000 29.340", "Al 0.032 4.008 29.093", "Al 3.681 0.000 29.340", "Al 3.972 4.008 29.093", "C 2.001 0.001 30.466", "As 2.002 4.008 30.523", "As 6.009 0.000 30.405", "As 6.009 4.008 30.466", "Al 2.002 1.679 31.607", "Al 2.002 6.338 31.607", "Al 6.009 1.967 31.851", "Al 6.009 6.049 31.851", "As 0.062 1.968 33.168", "As 0.062 6.048 33.167", "As 3.942 1.967 33.167", "As 3.942 6.048 33.167", "Al -0.003 0.000 34.623", "Al 0.048 4.008 34.546", "Al 4.007 0.000 34.623", "Al 3.956 4.008 34.546", "As 2.002 0.000 36.057", "As 2.002 4.007 36.040", "As 6.009 0.000 36.049", "As 6.009 4.008 35.952", "Al 2.002 2.007 37.465", "Al 2.002 6.008 37.465", "Al 6.010 2.028 37.431", "Al 6.009 5.987 37.432", "As -0.010 2.012 38.884", "As -0.010 6.002 38.884", "As 4.015 2.012 38.884", "As 4.015 6.002 38.884", "Al -0.009 0.000 40.303", "Al -0.003 4.007 40.318", "Al 4.014 0.000 40.303", "Al 4.008 4.007 40.318", "As 2.002 0.000 41.732", "As 2.002 4.007 41.748", "As 6.010 0.000 41.746", "As 6.010 4.007 41.753", "Al 2.003 2.000 43.168", "Al 2.003 6.014 43.168", "Al 6.010 2.002 43.175", "Al 6.010 6.012 43.175", "As 0.001 2.001 44.605", "As 0.001 6.012 44.605", "As 4.005 2.001 44.605", "As 4.005 6.012 44.605", "Al 0.000 -0.001 46.033", "Al 0.000 4.007 46.030", "Al 4.006 -0.001 46.033", "Al 4.005 4.007 46.030", "As 2.003 -0.001 47.467", "As 2.003 4.007 47.465", "As 6.010 -0.001 47.465", "As 6.010 4.007 47.463", "Al 2.003 2.003 48.892", "Al 2.003 6.010 48.892", "Al 6.010 2.004 48.891", "Al 6.010 6.010 48.891", "As -0.001 2.003 50.325", "As -0.001 6.010 50.325", "As 4.007 2.003 50.325", "As 4.007 6.010 50.325", "Al -0.001 -0.001 51.751", "Al -0.001 4.007 51.752", "Al 4.007 -0.001 51.751", "Al 4.007 4.007 51.752", "As 2.003 -0.001 53.185", "As 2.003 4.007 53.186", "As 6.010 -0.001 53.186", "As 6.010 4.007 53.186", "Al 2.003 2.003 54.612", "Al 2.003 6.010 54.612", "Al 6.010 2.003 54.612", "Al 6.010 6.010 54.612", "As -0.001 2.003 56.040", "As -0.001 6.010 56.040", "As 4.007 2.003 56.040", "As 4.007 6.010 56.040"]}, "run_times": ["r²SCAN relaxation in our DFT code, 18 runs (160 atoms): 205 to 1,001 s each on 16 vCPUs (AMD EPYC, Intel Xeon).", "search of the dopant's sites with the learned potential PET-MAD (160 atoms): 148 s on 16 vCPUs (Intel Xeon).", "r²SCAN single point in our DFT code, 13 runs (160 atoms): 201 to 522 s each on 32 vCPUs (AMD EPYC).", "HSE06 single point in our DFT code (160 atoms): 223 s on 60 vCPUs (Intel Xeon).", "HSE06 single point in our DFT code, 7 runs (160 atoms): 111 to 219 s each on 32 vCPUs (AMD EPYC).", "r²SCAN single point in our DFT code, 8 runs (160 atoms): 74 to 132 s each on 16 vCPUs (AMD EPYC).", "r²SCAN relaxation in our DFT code, 4 runs (320 atoms): 137 to 345 s each on 32 vCPUs (AMD EPYC).", "r²SCAN single point in our DFT code, 4 runs (320 atoms): 325 to 1,085 s each on 60 vCPUs (Intel Xeon).", "r²SCAN band edges of a bulk crystal in our DFT code, 4 runs (2 atoms): 2 to 7 s each on 16 vCPUs (AMD EPYC).", "HSE06 band edges of a bulk crystal in our DFT code, 2 runs (2 atoms): 8 to 9 s each on 16 vCPUs (AMD EPYC)."]}